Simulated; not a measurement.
{"formula": "AlF3", "space_group": "R-3c", "property": "point defect", "of": {"defect": "O on F's site"}, "method": {"name": "r²SCAN supercell at one k-point, searched from several starting structures in PBEsol, corrected for its size, and set against HSE06's band edges, with the energies of the states that are stable or nearly so from a larger supercell of 152 atoms", "program": "VASP 6.6.1, with our DFT code for the band edges and the permittivity, and pydefect 0.10.1 for the correction", "known_error": "Twenty-four acceptors' levels were 0.26 eV from measured ones on average, and mostly too deep; formation energies were 0.5 eV off for Schottky and Frenkel pairs, nearly all in halides, and a like calculation of neutral oxygen vacancies was 0.8 eV off; those tests had no larger supercell, with which 21 acceptors' error fell from 0.22 to 0.16 eV."}, "notes": ["Charges from +1 to −1 were calculated, in a supercell of 64 atoms whose images lie 9.8 Å apart. There, at one mean-value k-point, away from Γ, VASP relaxed twelve defect structures with PBEsol, and then, with r²SCAN, the best at each charge that the defect held. A relaxation stops, often at its first step in the second functional, once it is predicted to gain under 4 meV more in the first or 8 meV in the second, and that gain is counted. One that runs out of steps may have up to 50 meV left. The size correction (after Kumagai and Oba) uses a static permittivity of 4.7 to 4.9 by axis.", "Each charge's spin was chosen in PBEsol, at a k-point that splits degenerate levels, so a higher one may be the true one. Only the nearest neighbours are listed, so longer bonds may be left out. HSE06 often makes so wide a gap too narrow, by a few tenths of an eV or, in the widest, by over 2 eV, so levels may lie further from one edge or both than is given, and one just inside the true gap may be missed. The edges' error also passes into the formation energies of charged states, and of those with a shallow or localised carrier.", "The remaining notes are on the crystal's structure and ground state.", "The gap of a halide in r²SCAN is typically 25 to 35% too narrow, by our tests."], "values": {"host_band_gap_eV": 10.51, "stable_charges": [1, 0, -1], "transition_levels": [{"charges": "+1/0", "above_valence_band_eV": 1.89, "below_conduction_band_eV": 8.62}, {"charges": "0/-1", "above_valence_band_eV": 5.23, "below_conduction_band_eV": 5.28}], "formation_energy_with_fermi_level_at_valence_band_top_eV": {"+1": -0.04, "0": 1.85, "-1": 7.08}, "formation_energy_with_fermi_level_in_mid_gap_eV": 1.82, "growth_for_these_energies": {"favours_the_defect": "most", "chemical_potentials_from_elements_at_0_K_eV": {"O": -1.1, "F": -2.95}, "in_equilibrium_with": ["O₂ gas at 1000 K and 1 bar", "solid Al₂O₃ from the Materials Project"]}, "unpaired_electrons": {"+1": 2, "0": 1, "-1": 0}, "capture_of_a_carrier": {"charge_before": 0, "captures": "electron", "zero_phonon_line_eV": 5.28, "relaxation_energy_eV": 1.86, "mean_phonon_energy_meV": 73, "huang_rhys_factor": 25.6, "classical_barrier_to_nonradiative_capture_eV": 1.57, "emission_peak_if_radiative_eV": 3.42, "emission_width_at_300_K_eV": 0.92}}, "structure": {"cell": {"a": 4.884, "c": 12.482}, "sites": [["Al", "6b", 0, 0, 0], ["F", "18e", 0.4136, 0, 0.25]], "relaxed_in": "r²SCAN", "starting_structure": "a measured one from the Crystallography Open Database"}, "ground_state": {"method": "r²SCAN", "program": "our DFT code", "energy_above_hull_meV_per_atom": 0, "magnetic_order": "none"}, "notes_on_the_results": {"notes": ["Aligned by the mean electrostatic potential, HSE06's valence-band top lies 1.17 eV below r²SCAN's, and its conduction-band bottom 0.26 eV above r²SCAN's, whose gap is 9.08 eV with the supercell's settings. Unless it is said below, a deep level stays put while those edges move, so its depth changes by that edge's shift.", "With r²SCAN, VASP also relaxed the states that are stable or nearly so in a larger supercell, of 152 atoms whose images lie 12.5 Å apart, and corrected them likewise. That changed their energies by 0.00 eV at +1, −0.01 eV at 0 and −0.01 eV at −1. The results include those changes, while the structures, the relaxation that follows a capture and any other state's energy are the first cell's. Counting from the valence-band top, the first cell alone gave (+1/0) at 1.89 eV; (0/−1) at 5.23 eV.", "At a charge of −1, it has 2 Al at 1.70 Å, where F had 2 Al at 1.80 Å. At a charge of 0, with one unpaired electron and 90% of the atoms' spin on one O, it has 2 Al at 1.84 Å, where F had 2 Al at 1.80 Å. At a charge of +1, with two unpaired electrons and 81% of the atoms' spin on one O, it has 2 Al at 1.99 Å and 2 F at 2.40 Å, where F had 2 Al at 1.80 Å and 2 F at 2.55 Å.", "At a charge of 0 the defect can capture an electron from the conduction-band bottom, which frees 5.28 eV. The atoms then move, by 1.7 amu^½ Å in mass-weighted distance, and give 1.86 eV to phonons, so the emission peaks at 3.42 eV. Of that relaxation, 0.72 eV is the correction for the cell's size, mostly for the ions' polarisation beyond it. The motion and its forces are only those within the cell. By the forces that set off that motion, the phonons' mean energy is 73 meV, and so the Huang–Rhys factor is 26. That makes the band 0.87 eV wide at half its height in the cold, and 0.92 eV at 300 K. The two states' parabolas cross 1.6 eV up, which is the classical barrier to capture without light. Any error in HSE06's gap passes into these energies. Stiff modes rule the phonons' mean energy, so the Huang–Rhys factor is a lower bound. In our tests in GaN, this method's emission peaks were 0.15 to 0.9 eV too low.", "F₂ and O₂ are taken as no richer than at 1000 K and 1 bar, and all else is at 0 K. With the Fermi level less than 0.04 eV above the valence-band top, or less than 3.43 eV below the conduction-band bottom, its energy is below zero, so it would form until it had pushed the Fermi level back."]}, "run_times": {"this_property": ["Our DFT code, r²SCAN single point (8 atoms, 5×5×5 k-mesh): 4 s on 4 vCPUs (AMD EPYC).", "Our DFT code, HSE06 single point with band energies (8 atoms, 4×4×4 k-mesh, bands at 1 k-point): 8 s on 16 vCPUs (AMD EPYC).", "Our DFT code, r²SCAN single point with band energies (8 atoms, 6×6×6 k-mesh, bands at 4 k-points): 4 s on 4 vCPUs (AMD EPYC).", "Our DFT code, r²SCAN DFPT Γ-point phonons, permittivity and Born charges with their ground state (8 atoms, 5×5×5 k-mesh, 5×5×5 k-mesh for the density and further k-points of its own for the field's response): 8 s on 16 vCPUs (AMD EPYC).", "pydefect, finite-size charge corrections, 15 runs: 2 to 3 s each on 4 vCPUs, summing to 32 s.", "Its runs, timed or not, include those on the perfect crystal, and any on an element, but not those behind its hull of competing phases."]}}